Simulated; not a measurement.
{"formula": "TiTa2AlC2", "space_group": "P6_3/mmc", "property": "plasma frequency and Fermi velocity", "method": {"name": "r²SCAN", "program": "The DFT code and BoltzTraP2 26.3.1", "known_error": "In our tests on 28 metals, its plasma frequencies missed the measured ones by 13% in the median and were mostly too high, most of all in the magnets Fe and FeSn, at 1.7 and 2.6 times the measured."}, "notes": ["BoltzTraP2 interpolated the bands from 5048 irreducible k-points. The sums over the Fermi surface are at 300 K, without spin–orbit coupling. The plasma frequency is Drude's, unscreened. All electrons are taken to have one mean free path λ, which isn't calculated. Correlations that make electrons heavier are left out."], "values": {"plasma_frequency_eV": 3.88, "rms_fermi_velocity_1e5_m_per_s": 5.72, "resistivity_times_mean_free_path_1e-16_ohm_m2": 19.3, "lowest_plasma_frequency_eV": 2.36, "highest_plasma_frequency_eV": 4.45, "resistivity_times_mean_free_path_along_best_axis_1e-16_ohm_m2": 14.9, "resistivity_times_mean_free_path_along_worst_axis_1e-16_ohm_m2": 47.3}, "structure": {"cell": {"a": 3.082, "c": 18.835}, "sites": [["Ti", "2a", 0, 0, 0], ["Ta", "4f", "1/3", "2/3", 0.1317], ["Al", "2b", 0, 0, 0.25], ["C", "4f", "1/3", "2/3", 0.5677]], "relaxed_in": "r²SCAN", "starting_structure": "a calculated one from the Open Quantum Materials Database"}, "ground_state": {"method": "r²SCAN", "program": "dft", "energy_above_hull_meV_per_atom": 0, "magnetic_order": "none"}, "notes_on_the_results": {"notes": ["The plasma frequency is 4.45 eV in the ab plane and 2.36 along c, with a root mean square of 3.88. On their own k-mesh, these sums have 0.23 states per eV and atom at the Fermi level.", "The resistivity times λ is 14.9 × 10⁻¹⁶ Ω m² in the ab plane and 47.3 along c, with a harmonic mean of 19.3."]}, "run_times": {"this_property": ["r²SCAN single point with band energies (12 atoms, 507 k-points, bands at 54 k-points): 14 s on 4 vCPUs (AMD EPYC).", "r²SCAN single point with band energies, 13 runs (12 atoms, 507 k-points): from 9 s (bands at 273 k-points) to 25 s (bands at 1,683 k-points) on 16 vCPUs (AMD EPYC), summing to 3.3 min.", "BoltzTraP2, band interpolation and Boltzmann transport, 5 runs (12 atoms, 7 bands): from 6 s (54 irreducible k-points) to 31 s (1,920 irreducible k-points) on 4 vCPUs (AMD EPYC), summing to 58 s.", "BoltzTraP2, band interpolation and Boltzmann transport (12 atoms, 7 bands, 5,048 irreducible k-points): 2.4 min on 32 vCPUs (Intel Xeon).", "Together these used 2.3 vCPU-hours."]}}